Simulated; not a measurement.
{"formula": "Tl5InO4", "space_group": "C2/m", "property": "spin–orbit splittings at the band edges", "method": {"name": "r²SCAN with spin–orbit coupling", "program": "dft", "known_error": "In our tests on 11 semiconductors with no atom heavier than tellurium, r²SCAN's split-off energies were typically 5% under the measured ones (in Carrier and Wei, arXiv:cond-mat/0403409), while its gaps are usually too narrow, and its spin splittings have had only one test against measurement (Sakano et al., arXiv:1205.3005)."}, "notes": ["The bands, and so the gap, were made self-consistent with spin–orbit coupling, with no atom moved.", "The crystal has an inversion, which with time reversal keeps every level twofold, so no band's spins are split.", "Coordinates of k are in the reciprocal axes of the conventional cell.", "The remaining notes are on the crystal's structure and ground state.", "The gap of an oxide of Zn, Cd, In or tetravalent Sn in r²SCAN+rVV10 is often half the real one."], "structure": {"cell": {"a": 16.107, "b": 3.368, "c": 7.508, "beta": 102.33}, "sites": [["Tl", "2a", 0, 0, 0], ["Tl", "4i", 0.3363, 0, 0.2], ["Tl", "4i", 0.3458, 0, 0.6762], ["In", "2c", 0, 0, 0.5], ["O", "4i", 0.1382, 0, 0.5484], ["O", "4i", 0.4948, 0, 0.3041]], "relaxed_in": "r²SCAN+rVV10", "starting_structure": "a calculated one from the Alexandria database"}, "values": {"r²SCAN_gap_without_the_coupling_eV": 0.52, "r²SCAN_gap_with_the_coupling_eV": 0.46, "valence_top_at": "near k = (0, 0.46, 0.49)", "conduction_bottom_at": "zone-boundary point k = (1, 0, 0)", "valence_spin_splitting_meV": 0, "valence_spin_splitting_coefficient_α_eV_Å": 0, "conduction_spin_splitting_meV": 0, "conduction_spin_splitting_coefficient_α_eV_Å": 0}, "ground_state": {"method": "r²SCAN+rVV10", "program": "dft", "energy_above_hull_meV_per_atom": 22, "magnetic_order": "none"}, "notes_on_the_results": {"notes": ["Without the coupling, neither edge is a threefold level that lies clear of the other bands, so no split-off energy is given."]}, "run_times": {"this_property": ["r²SCAN single point, 2 runs (10 atoms): 10 s (60 k-points) and 21 s (192 k-points) on 4 vCPUs (Intel Xeon).", "r²SCAN single point with band energies (10 atoms, 135 k-points, bands at 204 k-points): 9 s on 16 vCPUs (Intel Xeon).", "r²SCAN single point with band energies, 2 runs (10 atoms, 135 k-points): 17 s (bands at 15 k-points) and 20 s (bands at 35 k-points) on 4 vCPUs (Intel Xeon).", "r²SCAN+SOC single point with band energies (10 atoms, 96 k-points, with a search for the band edges over many further k-points): 18 s on 16 vCPUs (Intel Xeon).", "Together these used 12 vCPU-minutes."]}}